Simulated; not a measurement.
{"formula": "Sr2GeO4", "space_group": "Pna2_1", "property": "vacancy", "of": {"defect": "Sr vacancy", "charge": 0}, "method": {"name": "r²SCAN supercell, relaxed in a fixed cell", "program": "dft", "known_error": "In 25 pure metals the vacancy's energy was 0.3 eV from the measured one on average and up to 1.1 eV off, and five vacancies other than O's in compounds with a gap were 0.2 to 1.1 eV too low; no alloy or metallic compound was checked, and of magnetic compounds only two oxides, whose O vacancies were 0.3 and 0.9 eV too high."}, "notes": ["Only the neutral defect was calculated, though in a crystal with a gap a charged one may cost less.", "An element's sites are numbered in the order in which the structure lists them.", "The remaining notes are on the crystal's structure and ground state.", "The gap in r²SCAN is typically 20 to 30% too narrow, by our tests."], "caution": "Some of these results are doubtful; see the notes after them.", "structure": {"cell": {"a": 14.306, "b": 5.877, "c": 9.936}, "sites": [["Sr", "4a", 0.0442, 0.2237, 0], ["Sr", "4a", 0.1209, 0.203, 0.3672], ["Sr", "4a", 0.1286, 0.728, 0.7721], ["Sr", "4a", 0.2035, 0.7088, 0.142], ["Ge", "4a", 0.0207, 0.2723, 0.6536], ["Ge", "4a", 0.2355, 0.7188, 0.486], ["O", "4a", 0.005, 0.0458, 0.7651], ["O", "4a", 0.0301, 0.4782, 0.2221], ["O", "4a", 0.0433, 0.7865, 0.0051], ["O", "4a", 0.1232, 0.82, 0.5186], ["O", "4a", 0.1364, 0.3313, 0.6134], ["O", "4a", 0.2025, 0.1444, 0.135], ["O", "4a", 0.2038, 0.4652, 0.9305], ["O", "4a", 0.2478, 0.5074, 0.3624]], "relaxed_in": "r²SCAN", "starting_structure": "a calculated one from the Materials Project"}, "values": {"formation_energy_with_its_atom_put_in_its_element_eV": null, "element_as": null, "change_of_net_moment_muB": null}, "ground_state": {"method": "r²SCAN", "program": "dft", "energy_above_hull_meV_per_atom": 0, "magnetic_order": "none"}, "notes_on_the_results": {"notes": ["Those differ slightly, which adds to the error of any difference between the runs, and can by itself fail a check.", "Its energy isn't settled. It changes the moments of atoms over 5.0 Å away by up to 0.4 μB, so either its own holes or electrons have settled far from it, or the whole supercell has turned magnetic. In a supercell of 112 atoms that repeats every 11.5 Å, the calculation gave 9.16 eV for the vacancy on Sr1, against fcc Sr (space group Fm-3m, ferromagnetic in r²SCAN, unlike the real metal; the moments lower that metal by about 8 meV per Sr atom). The cell's net moment changed by 2.00 μB. A lone vacancy's energy in this crystal may be very different, so nothing here counts as a value. A learned potential (PET-OMat) gave DFT its first guess. 12 further starting structures for DFT, on three of the sites, had a new bond between two of the vacancy's anions. Those gave no clearly lower form."]}, "run_times": {"this_property": ["The learned potential PET-OMat, relaxations of a supercell with a vacancy (111 atoms, 4 defect positions): 7.0 min on 16 vCPUs (AMD EPYC).", "r²SCAN relaxation in a fixed cell, 27 runs (4 k-points): from 45 s (111 atoms, 5 steps) to 3.6 min (111 atoms, spin-polarised, 19 steps) on 16 vCPUs, summing to 45 min.", "r²SCAN single point, 51 runs: from 23 s (56 atoms, 32 k-points) to 3.5 min (111 atoms, 16 k-points, spin-polarised) on 16 vCPUs, summing to 56 min.", "r²SCAN single point (56 atoms, 8 k-points): 24 s on 4 vCPUs (AMD EPYC).", "r²SCAN single point, 10 runs (111 atoms, 4 k-points, spin-polarised): 2.8 to 4.1 min each on 16 vCPUs (AMD EPYC), summing to 35 min.", "Together these used 38 vCPU-hours.", "Its runs, timed or not, include those on the perfect crystal, but not any shared ones behind its element's energy."]}}